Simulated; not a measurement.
{"formula": "AuScO2", "space_group": "R-3m", "property": "spin–orbit splittings at the band edges", "method": {"name": "r²SCAN with spin–orbit coupling", "program": "dft", "known_error": "In our tests on 11 semiconductors with no atom heavier than tellurium, r²SCAN's split-off energies were typically 5% under the measured ones (in Carrier and Wei, arXiv:cond-mat/0403409), while its gaps are usually too narrow, and its spin splittings have had only one test against measurement (Sakano et al., arXiv:1205.3005)."}, "notes": ["The bands, and so the gap, were made self-consistent with spin–orbit coupling, with no atom moved.", "The crystal has an inversion, which with time reversal keeps every level twofold, so no band's spins are split.", "Coordinates of k are in the reciprocal axes of the conventional cell.", "The remaining notes are on the crystal's structure and ground state.", "In our tests on compounds of Rh, Ir, Pd, Pt or Au with oxygen or a halogen, the gap in r²SCAN was typically 30 to 50% narrower than HSE06's, which may itself be too wide.", "With spin–orbit coupling a gap in r²SCAN is usually too narrow, so it needn't be nearer the real one than the gap without."], "values": {"r²SCAN_gap_without_the_coupling_eV": 2.22, "r²SCAN_gap_with_the_coupling_eV": 2.05, "valence_top_at": "zone-boundary point k = (0.5, 0, 0.5)", "conduction_bottom_at": "zone-boundary point k = (0.5, 0, 0.5)", "valence_spin_splitting_meV": 0, "valence_spin_splitting_coefficient_α_eV_Å": 0, "conduction_spin_splitting_meV": 0, "conduction_spin_splitting_coefficient_α_eV_Å": 0}, "structure": {"cell": {"a": 3.236, "c": 18.255}, "sites": [["Au", "3a", 0, 0, 0], ["Sc", "3b", 0, 0, 0.5], ["O", "6c", 0, 0, 0.112]], "relaxed_in": "r²SCAN", "starting_structure": "a calculated one from the Open Quantum Materials Database"}, "ground_state": {"method": "r²SCAN", "program": "dft", "energy_above_hull_meV_per_atom": 18, "magnetic_order": "none"}, "notes_on_the_results": {"notes": ["Without the coupling, neither edge is a threefold level that lies clear of the other bands, so no split-off energy is given."]}, "run_times": {"this_property": ["r²SCAN+SOC single point with band energies (4 atoms, 196 k-points, with a search for the band edges over many further k-points): 12 s on 4 vCPUs (AMD EPYC)."]}}